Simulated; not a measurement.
{"formula": "RbK2AlSb2", "space_group": "Ibam", "property": "spin–orbit splittings at the band edges", "method": {"name": "r²SCAN with spin–orbit coupling", "program": "dft", "known_error": "In our tests on 11 semiconductors with no atom heavier than tellurium, r²SCAN's split-off energies were typically 5% under the measured ones (in Carrier and Wei, arXiv:cond-mat/0403409), while its gaps are usually too narrow, and its spin splittings have had only one test against measurement (Sakano et al., arXiv:1205.3005)."}, "notes": ["The bands, and so the gap, were made self-consistent with spin–orbit coupling, with no atom moved.", "The crystal has an inversion, which with time reversal keeps every level twofold, so no band's spins are split.", "Coordinates of k are in the reciprocal axes of the conventional cell.", "The remaining notes are on the crystal's structure and ground state.", "Without spin–orbit coupling, a narrow gap in r²SCAN+rVV10 of a compound of Sb, Te, Hg or Tl can be too wide as well as too narrow."], "values": {"r²SCAN_gap_without_the_coupling_eV": 1.1, "r²SCAN_gap_with_the_coupling_eV": 1.1, "valence_top_at": "near k = (0.01, 0.49, 0)", "conduction_bottom_at": "Γ", "valence_spin_splitting_meV": 0, "valence_spin_splitting_coefficient_α_eV_Å": 0, "conduction_spin_splitting_meV": 0, "conduction_spin_splitting_coefficient_α_eV_Å": 0}, "structure": {"cell": {"a": 8.91, "b": 14.477, "c": 7.158}, "sites": [["Rb", "4a", 0, 0, 0.25], ["K", "8j", 0.1825, 0.3215, 0], ["Al", "4b", 0.5, 0, 0.25], ["Sb", "8j", 0.1775, 0.5938, 0]], "relaxed_in": "r²SCAN+rVV10", "starting_structure": "a calculated one from the Open Quantum Materials Database"}, "ground_state": {"method": "r²SCAN+rVV10", "program": "dft", "energy_above_hull_meV_per_atom": 19, "magnetic_order": "none"}, "notes_on_the_results": {"notes": ["Without the coupling, neither edge is a threefold level that lies clear of the other bands, so no split-off energy is given."]}, "run_times": {"this_property": ["r²SCAN single point, 2 runs (12 atoms): 14 s (24 k-points) and 16 s (96 k-points) on 4 vCPUs (Intel Xeon).", "r²SCAN single point with band energies (12 atoms, 24 k-points, bands at 59 k-points): 12 s on 16 vCPUs (Intel Xeon).", "r²SCAN single point with band energies (12 atoms, 24 k-points, bands at 15 k-points): 19 s on 4 vCPUs (Intel Xeon).", "r²SCAN+SOC single point with band energies (12 atoms, 24 k-points, with a search for the band edges over many further k-points): 31 s on 16 vCPUs (Intel Xeon).", "Together these used 15 vCPU-minutes."]}}